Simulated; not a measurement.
{"material": "amorphous Ca₀.₉Hf₀.₁O₁.₁ on 4H-SiC", "family": "amorphous insulators on GaN and silicon carbide", "design": {"channel": "4H-SiC", "host": "Ca", "guest": "Hf", "share": 0.1, "nitrogen": 0}, "what": "one periodic stack of amorphous Ca₀.₉Hf₀.₁O₁.₁ and 4H-SiC(0001), with two interfaces", "formula": "Ca44Hf5C120H24O66Si120", "method": "Quenched from the melt with the learned potential PET-MAD, and partly relaxed in r²SCAN with the channel's inner planes held. The barriers use this stack's line-up, HSE06 edges for the channel, and dielectric-dependent PBE0 edges for the vibrating glass. The channel is two mirrored halves, whose backs are capped with hydrogen and face each other across a gap.", "check_against_measurements": {"summary": "Barriers for holes were compared with 18 photoemission values from three groups, mostly of simple oxides on GaN. A change of insulator within one group's values was 0.63 eV off, against 1.03 eV for predicting no change, but among the metal oxides alone it was hardly better than predicting no change. Barriers for electrons failed the same check (1.6 eV off, no better than no change), and oxynitrides, the interface's own dipole and the other properties are unchecked.", "properties": {"barrier for holes": {"bar": "missed, with an error in a change of 0.63 eV, where 0.5 was allowed and predicting no change gives 1.03", "least_change_taken_as_resolved": "0.65 eV"}}, "failed": {"barrier for electrons": "an error in a change of 1.63 eV, against a bar of 0.50 and 1.60 for predicting no change"}}, "known_limit": "Against 12 measured cases on GaN and SiC, ten of this method's conduction edges were within about 0.8 eV, as often high as low. MgO's was about 3 eV too low, and that of an oxide of Al and Ti 1.5 eV too high. So a change in the barrier for electrons between insulators was no better than predicting none.", "caveats": ["By our own rule, a cell is partly crystallised if its cations' strongest Bragg peak is over half a perfect crystal's. Glassy ones have 0.15 to 0.4 of it, and some lie between.", "The hybrid's gaps of these glasses can miss those of real films by about 2 eV either way. Silica's is 9.9 eV against a measured 8.9 (Afanas'ev and Stesmans, 2000), and MgO's barriers on GaN are 2.3 eV for holes and 0.1 for electrons, against a measured 1.2 and 2.8 (Supardan and colleagues, 2019)."], "quench_ps": 13.8, "partly_crystallised": false, "strongest_bragg_peak_of_the_cations": 0.441, "barriers_ev": {"electrons": -0.203, "holes": 1.981}, "r2scan_gap_at_one_k_point_ev": 0.927, "largest_force_left_ev_angstrom": 0.07, "structure_from_learned_potential": {"lattice_angstrom": [[9.228, 5.328, 0.0], [-9.228, 5.328, 0.0], [0.0, 0.0, 52.723]], "sites_fractional": [["Si", 0.0071, 0.5058, 0.5211], ["Si", 0.1652, 0.8409, 0.5203], ["Si", 0.9998, 0.0029, 0.5209], ["Si", 0.1621, 0.329, 0.5218], ["Si", 0.3297, 0.6701, 0.5213], ["Si", 0.3422, 0.1766, 0.5204], ["Si", 0.4992, 0.5125, 0.5208], ["Si", 0.6763, 0.8404, 0.5209], ["Si", 0.4997, 0.0017, 0.5129], ["Si", 0.6675, 0.3385, 0.5202], ["Si", 0.8318, 0.6614, 0.5209], ["Si", 0.8281, 0.1692, 0.521], ["C", 0.1687, 0.6747, 0.5081], ["C", 0.3342, 0.0052, 0.5075], ["C", 0.1699, 0.1674, 0.5086], ["C", 0.3279, 0.502, 0.5088], ["C", 0.5025, 0.8342, 0.5087], ["C", 0.5035, 0.3438, 0.5082], ["C", 0.6693, 0.6714, 0.5081], ["C", 0.836, 0.007, 0.5081], ["C", 0.6648, 0.1703, 0.5072], ["C", 0.8364, 0.4993, 0.508], ["C", 0.9969, 0.8343, 0.5084], ["C", 0.9984, 0.3341, 0.5089], ["Si", 0.1664, 0.6674, 0.4724], ["Si", 0.3326, 0.0008, 0.4714], ["Si", 0.1672, 0.1671, 0.4727], ["Si", 0.3315, 0.4997, 0.4728], ["Si", 0.5003, 0.8323, 0.4719], ["Si", 0.5006, 0.3361, 0.4724], ["Si", 0.6676, 0.6674, 0.4725], ["Si", 0.8344, 0.0013, 0.4724], ["Si", 0.6674, 0.1682, 0.4713], ["Si", 0.8341, 0.5001, 0.4724], ["Si", 0.9987, 0.8329, 0.4726], ["Si", 0.9999, 0.3334, 0.4728], ["C", 0.1667, 0.5, 0.4602], ["C", 0.3333, 0.8333, 0.4602], ["C", 0.1667, 1.0, 0.4602], ["C", 0.3333, 0.3333, 0.4602], ["C", 0.5, 0.6667, 0.4602], ["C", 0.5, 0.1667, 0.4602], ["C", 0.6667, 0.5, 0.4602], ["C", 0.8333, 0.8333, 0.4602], ["C", 0.6667, 1.0, 0.4602], ["C", 0.8333, 0.3333, 0.4602], ["C", 0.0, 0.6667, 0.4602], ["C", 0.0, 0.1667, 0.4602], ["Si", 0.1667, 0.5, 0.4243], ["Si", 0.3333, 0.8333, 0.4243], ["Si", 0.1667, 1.0, 0.4243], ["Si", 0.3333, 0.3333, 0.4243], ["Si", 0.5, 0.6667, 0.4243], ["Si", 0.5, 0.1667, 0.4243], ["Si", 0.6667, 0.5, 0.4243], ["Si", 0.8333, 0.8333, 0.4243], ["Si", 0.6667, 1.0, 0.4243], ["Si", 0.8333, 0.3333, 0.4243], ["Si", 0.0, 0.6667, 0.4243], ["Si", 0.0, 0.1667, 0.4243], ["C", 0.1667, 0.6667, 0.4123], ["C", 0.3333, 0.0, 0.4123], ["C", 0.1667, 0.1667, 0.4123], ["C", 0.3333, 0.5, 0.4123], ["C", 0.5, 0.8333, 0.4123], ["C", 0.5, 0.3333, 0.4123], ["C", 0.6667, 0.6667, 0.4123], ["C", 0.8333, 0.0, 0.4123], ["C", 0.6667, 0.1667, 0.4123], ["C", 0.8333, 0.5, 0.4123], ["C", 0.0, 0.8333, 0.4123], ["C", 0.0, 0.3333, 0.4123], ["Si", 0.1667, 0.6667, 0.3765], ["Si", 0.3333, 0.0, 0.3765], ["Si", 0.1667, 0.1667, 0.3765], ["Si", 0.3333, 0.5, 0.3765], ["Si", 0.5, 0.8333, 0.3765], ["Si", 0.5, 0.3333, 0.3765], ["Si", 0.6667, 0.6667, 0.3765], ["Si", 0.8333, 0.0, 0.3765], ["Si", 0.6667, 0.1667, 0.3765], ["Si", 0.8333, 0.5, 0.3765], ["Si", 0.0, 0.8333, 0.3765], ["Si", 0.0, 0.3333, 0.3765], ["C", 1.0, 0.5, 0.3647], ["C", 0.1667, 0.8333, 0.3647], ["C", 0.0, 0.0, 0.3647], ["C", 0.1667, 0.3333, 0.3647], ["C", 0.3333, 0.6667, 0.3647], ["C", 0.3333, 0.1667, 0.3647], ["C", 0.5, 0.5, 0.3647], ["C", 0.6667, 0.8333, 0.3647], ["C", 0.5, 1.0, 0.3647], ["C", 0.6667, 0.3333, 0.3647], ["C", 0.8333, 0.6667, 0.3647], ["C", 0.8333, 0.1667, 0.3647], ["Si", 1.0, 0.5, 0.3288], ["Si", 0.1667, 0.8333, 0.3288], ["Si", 0.0, 0.0, 0.3288], ["Si", 0.1667, 0.3333, 0.3288], ["Si", 0.3333, 0.6667, 0.3288], ["Si", 0.3333, 0.1667, 0.3288], ["Si", 0.5, 0.5, 0.3288], ["Si", 0.6667, 0.8333, 0.3288], ["Si", 0.5, 1.0, 0.3288], ["Si", 0.6667, 0.3333, 0.3288], ["Si", 0.8333, 0.6667, 0.3288], ["Si", 0.8333, 0.1667, 0.3288], ["C", 0.1667, 0.6667, 0.3168], ["C", 0.3333, 0.0, 0.3168], ["C", 0.1667, 0.1667, 0.3168], ["C", 0.3333, 0.5, 0.3168], ["C", 0.5, 0.8333, 0.3168], ["C", 0.5, 0.3333, 0.3168], ["C", 0.6667, 0.6667, 0.3168], ["C", 0.8333, 0.0, 0.3168], ["C", 0.6667, 0.1667, 0.3168], ["C", 0.8333, 0.5, 0.3168], ["C", 0.0, 0.8333, 0.3168], ["C", 0.0, 0.3333, 0.3168], ["H", 0.1667, 0.6667, 0.2965], ["H", 0.3333, 0.0, 0.2965], ["H", 0.1667, 0.1667, 0.2965], ["H", 0.3333, 0.5, 0.2965], ["H", 0.5, 0.8333, 0.2965], ["H", 0.5, 0.3333, 0.2965], ["H", 0.6667, 0.6667, 0.2965], ["H", 0.8333, 0.0, 0.2965], ["H", 0.6667, 0.1667, 0.2965], ["H", 0.8333, 0.5, 0.2965], ["H", 0.0, 0.8333, 0.2965], ["H", 0.0, 0.3333, 0.2965], ["Si", 0.998, 0.4959, 0.0005], ["Si", 0.1644, 0.8288, 0.0002], ["Si", 0.0021, 0.9993, 0.9978], ["Si", 0.1633, 0.3332, 0.9989], ["Si", 0.3345, 0.6695, 0.9996], ["Si", 0.334, 0.1708, 0.9973], ["Si", 0.4998, 0.5048, 0.9979], ["Si", 0.6689, 0.8358, 0.9998], ["Si", 0.5008, 0.0011, 0.0071], ["Si", 0.6667, 0.3369, 0.9994], ["Si", 0.8343, 0.6672, 0.9991], ["Si", 0.8331, 0.1682, 0.0009], ["C", 0.1664, 0.6645, 0.0121], ["C", 0.3327, 0.0017, 0.0113], ["C", 0.1674, 0.1665, 0.0108], ["C", 0.3334, 0.502, 0.0111], ["C", 0.5015, 0.834, 0.0127], ["C", 0.4995, 0.3364, 0.0106], ["C", 0.6665, 0.668, 0.0113], ["C", 0.8353, 0.0013, 0.0114], ["C", 0.6664, 0.1697, 0.0126], ["C", 0.8327, 0.5001, 0.0121], ["C", 0.0007, 0.8339, 0.0117], ["C", 0.9985, 0.3315, 0.0128], ["Si", 0.1661, 0.6655, 0.0477], ["Si", 0.3323, 0.0008, 0.0481], ["Si", 0.1668, 0.1668, 0.0468], ["Si", 0.3332, 0.4999, 0.0471], ["Si", 0.5002, 0.8324, 0.0486], ["Si", 0.4995, 0.3346, 0.0469], ["Si", 0.6666, 0.6665, 0.0472], ["Si", 0.8348, 0.0002, 0.0473], ["Si", 0.6673, 0.1682, 0.0487], ["Si", 0.8331, 0.5004, 0.0476], ["Si", 0.9997, 0.8333, 0.0474], ["Si", 0.0003, 0.333, 0.048], ["C", 0.1667, 0.5, 0.0596], ["C", 0.3333, 0.8333, 0.0596], ["C", 0.1667, 1.0, 0.0596], ["C", 0.3333, 0.3333, 0.0596], ["C", 0.5, 0.6667, 0.0596], ["C", 0.5, 0.1667, 0.0596], ["C", 0.6667, 0.5, 0.0596], ["C", 0.8333, 0.8333, 0.0596], ["C", 0.6667, 1.0, 0.0596], ["C", 0.8333, 0.3333, 0.0596], ["C", 0.0, 0.6667, 0.0596], ["C", 0.0, 0.1667, 0.0596], ["Si", 0.1667, 0.5, 0.0955], ["Si", 0.3333, 0.8333, 0.0955], ["Si", 0.1667, 1.0, 0.0955], ["Si", 0.3333, 0.3333, 0.0955], ["Si", 0.5, 0.6667, 0.0955], ["Si", 0.5, 0.1667, 0.0955], ["Si", 0.6667, 0.5, 0.0955], ["Si", 0.8333, 0.8333, 0.0955], ["Si", 0.6667, 1.0, 0.0955], ["Si", 0.8333, 0.3333, 0.0955], ["Si", 0.0, 0.6667, 0.0955], ["Si", 0.0, 0.1667, 0.0955], ["C", 0.1667, 0.6667, 0.1075], ["C", 0.3333, 0.0, 0.1075], ["C", 0.1667, 0.1667, 0.1075], ["C", 0.3333, 0.5, 0.1075], ["C", 0.5, 0.8333, 0.1075], ["C", 0.5, 0.3333, 0.1075], ["C", 0.6667, 0.6667, 0.1075], ["C", 0.8333, 0.0, 0.1075], ["C", 0.6667, 0.1667, 0.1075], ["C", 0.8333, 0.5, 0.1075], ["C", 0.0, 0.8333, 0.1075], ["C", 0.0, 0.3333, 0.1075], ["Si", 0.1667, 0.6667, 0.1433], ["Si", 0.3333, 0.0, 0.1433], ["Si", 0.1667, 0.1667, 0.1433], ["Si", 0.3333, 0.5, 0.1433], ["Si", 0.5, 0.8333, 0.1433], ["Si", 0.5, 0.3333, 0.1433], ["Si", 0.6667, 0.6667, 0.1433], ["Si", 0.8333, 0.0, 0.1433], ["Si", 0.6667, 0.1667, 0.1433], ["Si", 0.8333, 0.5, 0.1433], ["Si", 0.0, 0.8333, 0.1433], ["Si", 0.0, 0.3333, 0.1433], ["C", 1.0, 0.5, 0.1551], ["C", 0.1667, 0.8333, 0.1551], ["C", 0.0, 0.0, 0.1551], ["C", 0.1667, 0.3333, 0.1551], ["C", 0.3333, 0.6667, 0.1551], ["C", 0.3333, 0.1667, 0.1551], ["C", 0.5, 0.5, 0.1551], ["C", 0.6667, 0.8333, 0.1551], ["C", 0.5, 1.0, 0.1551], ["C", 0.6667, 0.3333, 0.1551], ["C", 0.8333, 0.6667, 0.1551], ["C", 0.8333, 0.1667, 0.1551], ["Si", 1.0, 0.5, 0.191], ["Si", 0.1667, 0.8333, 0.191], ["Si", 0.0, 0.0, 0.191], ["Si", 0.1667, 0.3333, 0.191], ["Si", 0.3333, 0.6667, 0.191], ["Si", 0.3333, 0.1667, 0.191], ["Si", 0.5, 0.5, 0.191], ["Si", 0.6667, 0.8333, 0.191], ["Si", 0.5, 1.0, 0.191], ["Si", 0.6667, 0.3333, 0.191], ["Si", 0.8333, 0.6667, 0.191], ["Si", 0.8333, 0.1667, 0.191], ["C", 0.1667, 0.6667, 0.203], ["C", 0.3333, 0.0, 0.203], ["C", 0.1667, 0.1667, 0.203], ["C", 0.3333, 0.5, 0.203], ["C", 0.5, 0.8333, 0.203], ["C", 0.5, 0.3333, 0.203], ["C", 0.6667, 0.6667, 0.203], ["C", 0.8333, 0.0, 0.203], ["C", 0.6667, 0.1667, 0.203], ["C", 0.8333, 0.5, 0.203], ["C", 0.0, 0.8333, 0.203], ["C", 0.0, 0.3333, 0.203], ["H", 0.1667, 0.6667, 0.2233], ["H", 0.3333, 0.0, 0.2233], ["H", 0.1667, 0.1667, 0.2233], ["H", 0.3333, 0.5, 0.2233], ["H", 0.5, 0.8333, 0.2233], ["H", 0.5, 0.3333, 0.2233], ["H", 0.6667, 0.6667, 0.2233], ["H", 0.8333, 0.0, 0.2233], ["H", 0.6667, 0.1667, 0.2233], ["H", 0.8333, 0.5, 0.2233], ["H", 0.0, 0.8333, 0.2233], ["H", 0.0, 0.3333, 0.2233], ["Ca", 0.5172, 0.7265, 0.5768], ["Ca", 0.7772, 0.2446, 0.6321], ["Ca", 0.3303, 0.0251, 0.6839], ["O", 0.9842, 0.3677, 0.6038], ["Ca", 0.1505, 0.8959, 0.7503], ["O", 0.3131, 0.6657, 0.6089], ["Ca", 0.3261, 0.33, 0.6787], ["Ca", 0.6209, 0.6398, 0.88], ["Ca", 0.7675, 0.5831, 0.6282], ["Ca", 0.7488, 0.2401, 0.8243], ["O", 0.9949, 0.9892, 0.9669], ["O", 0.5755, 0.8078, 0.653], ["O", 0.9948, 0.0028, 0.5518], ["O", 0.9509, 0.9855, 0.6071], ["O", 0.8723, 0.2141, 0.9205], ["O", 0.0877, 0.5588, 0.8782], ["Ca", 0.1832, 0.7286, 0.5777], ["O", 0.2135, 0.8454, 0.9209], ["O", 0.0277, 0.5468, 0.7144], ["O", 0.2231, 0.7877, 0.8209], ["O", 0.8155, 0.173, 0.9704], ["O", 0.6903, 0.8499, 0.5514], ["O", 0.3669, 0.1833, 0.551], ["O", 0.8399, 0.0846, 0.6537], ["Ca", 0.0779, 0.5716, 0.6307], ["O", 0.4566, 0.7167, 0.8676], ["Ca", 0.9699, 0.0141, 0.6788], ["O", 0.9822, 0.6815, 0.605], ["Ca", 0.4568, 0.5842, 0.6299], ["O", 0.5349, 0.474, 0.6582], ["O", 0.9214, 0.475, 0.8111], ["O", 0.5493, 0.1326, 0.6576], ["O", 0.4992, 0.5125, 0.9665], ["Ca", 0.9381, 0.1525, 0.5792], ["Ca", 0.2578, 0.7405, 0.7142], ["O", 0.175, 0.8267, 0.9698], ["Ca", 0.7421, 0.4732, 0.7903], ["O", 0.479, 0.9838, 0.7172], ["Ca", 0.6496, 0.3679, 0.6782], ["O", 0.6676, 0.7092, 0.9216], ["Hf", 0.8315, 0.3334, 0.9445], ["Ca", 0.542, 0.2905, 0.8638], ["O", 0.4724, 0.0326, 0.8671], ["Ca", 0.4197, 0.8943, 0.6318], ["O", 0.3323, 0.6844, 0.5521], ["O", 0.6588, 0.8414, 0.9692], ["O", 0.362, 0.0697, 0.7669], ["Ca", 0.4044, 0.0877, 0.8072], ["O", 0.7235, 0.3755, 0.7514], ["O", 0.2112, 0.1184, 0.6602], ["Ca", 0.9905, 0.6868, 0.68], ["Ca", 0.3386, 0.8257, 0.8897], ["Ca", 0.6647, 0.1123, 0.895], ["O", 0.8152, 0.5854, 0.8728], ["Ca", 0.6798, 0.5159, 0.94], ["O", 0.6849, 0.3166, 0.9158], ["Ca", 0.6809, 0.7077, 0.6833], ["O", 0.9919, 0.4797, 0.97], ["O", 0.0329, 0.5214, 0.5515], ["O", 0.204, 0.7924, 0.6565], ["O", 0.8607, 0.4756, 0.6535], ["O", 0.9266, 0.5384, 0.9268], ["Ca", 0.4494, 0.8616, 0.8357], ["O", 0.437, 0.2588, 0.7019], ["Ca", 0.013, 0.8127, 0.9419], ["Ca", 0.8514, 0.8051, 0.5764], ["O", 0.7955, 0.1637, 0.5513], ["Ca", 0.4821, 0.9379, 0.7614], ["O", 0.2663, 0.7577, 0.7556], ["Ca", 0.3092, 0.3477, 0.9425], ["O", 0.6459, 0.3261, 0.6046], ["O", 0.3162, 0.0065, 0.6063], ["O", 0.6743, 0.3343, 0.9685], ["Ca", 0.8347, 0.022, 0.9446], ["O", 0.7724, 0.5791, 0.7047], ["O", 0.8354, 0.6647, 0.9687], ["O", 0.9445, 0.6739, 0.7643], ["O", 0.3303, 0.5654, 0.9227], ["O", 0.5821, 0.3079, 0.8205], ["O", 0.3546, 0.6948, 0.9691], ["Ca", 0.6473, 0.0006, 0.6844], ["Hf", 0.5108, 0.725, 0.9398], ["Ca", 0.1173, 0.6391, 0.7866], ["O", 0.3573, 0.3765, 0.6058], ["Ca", 0.1907, 0.0553, 0.5757], ["O", 0.3398, 0.1676, 0.9665], ["Ca", 0.8564, 0.4629, 0.5777], ["O", 0.1751, 0.8714, 0.5505], ["O", 0.5709, 0.0206, 0.8045], ["Ca", 0.0971, 0.9088, 0.6307], ["Ca", 0.2118, 0.4518, 0.5841], ["O", 0.8254, 0.636, 0.5512], ["O", 0.7755, 0.916, 0.7024], ["Hf", 0.8727, 0.5484, 0.7332], ["O", 0.1344, 0.8654, 0.7095], ["Ca", 0.285, 0.5022, 0.8806], ["Ca", 0.5076, 0.2008, 0.7356], ["Hf", 0.8781, 0.4644, 0.8896], ["Ca", 0.5941, 0.1281, 0.5756], ["O", 0.4942, 0.5355, 0.5512], ["Ca", 0.4252, 0.2239, 0.6283], ["O", 0.4416, 0.4154, 0.882], ["Hf", 0.7619, 0.9188, 0.6287], ["O", 0.1559, 0.3338, 0.9687], ["O", 0.5284, 0.9062, 0.9249], ["O", 0.8726, 0.8056, 0.6547], ["O", 0.7776, 0.2922, 0.8664], ["O", 0.6638, 0.328, 0.5509], ["Ca", 0.0241, 0.637, 0.8423], ["O", 0.6675, 0.7132, 0.6079], ["Ca", 0.5124, 0.3833, 0.575], ["Ca", 0.1631, 0.625, 0.9411], ["Ca", 0.3776, 0.988, 0.9475], ["O", 0.1451, 0.3048, 0.5523], ["O", 0.6693, 0.0092, 0.6066]]}, "structure_after_r2scan": {"lattice_angstrom": [[9.228, 5.328, 0.0], [-9.228, 5.328, 0.0], [0.0, 0.0, 52.723]], "sites_fractional": [["Si", 0.0071, 0.5027, 0.5206], ["Si", 0.1643, 0.8364, 0.52], ["Si", 0.9994, 0.9989, 0.5207], ["Si", 0.1604, 0.3253, 0.5214], ["Si", 0.3301, 0.668, 0.5209], ["Si", 0.3405, 0.1728, 0.5201], ["Si", 0.4976, 0.5081, 0.5208], ["Si", 0.6757, 0.837, 0.5207], ["Si", 0.4988, 0.9985, 0.5119], ["Si", 0.6664, 0.3344, 0.5199], ["Si", 0.8305, 0.6567, 0.5205], ["Si", 0.8284, 0.1662, 0.5207], ["C", 0.1687, 0.6719, 0.5079], ["C", 0.3331, 0.0018, 0.5075], ["C", 0.1688, 0.1643, 0.5085], ["C", 0.3272, 0.499, 0.5089], ["C", 0.5026, 0.8321, 0.5085], ["C", 0.5025, 0.3405, 0.5083], ["C", 0.668, 0.6679, 0.5082], ["C", 0.8357, 0.004, 0.5081], ["C", 0.6645, 0.1671, 0.5071], ["C", 0.8359, 0.4958, 0.5078], ["C", 0.9959, 0.8305, 0.5084], ["C", 0.9978, 0.3314, 0.5086], ["Si", 0.1662, 0.6668, 0.4724], ["Si", 0.3323, 0.0003, 0.4712], ["Si", 0.167, 0.1666, 0.4726], ["Si", 0.3311, 0.499, 0.4729], ["Si", 0.5005, 0.8321, 0.4716], ["Si", 0.5005, 0.3358, 0.4725], ["Si", 0.6674, 0.6669, 0.4726], ["Si", 0.8346, 0.0007, 0.4725], ["Si", 0.6672, 0.1676, 0.4711], ["Si", 0.8339, 0.4994, 0.4724], ["Si", 0.9985, 0.832, 0.4726], ["Si", 0.9998, 0.3327, 0.4727], ["C", 0.1667, 0.5, 0.4602], ["C", 0.3333, 0.8333, 0.4602], ["C", 0.1667, 1.0, 0.4602], ["C", 0.3333, 0.3333, 0.4602], ["C", 0.5, 0.6667, 0.4602], ["C", 0.5, 0.1667, 0.4602], ["C", 0.6667, 0.5, 0.4602], ["C", 0.8333, 0.8333, 0.4602], ["C", 0.6667, 1.0, 0.4602], ["C", 0.8333, 0.3333, 0.4602], ["C", 0.0, 0.6667, 0.4602], ["C", 0.0, 0.1667, 0.4602], ["Si", 0.1667, 0.5, 0.4243], ["Si", 0.3333, 0.8333, 0.4243], ["Si", 0.1667, 1.0, 0.4243], ["Si", 0.3333, 0.3333, 0.4243], ["Si", 0.5, 0.6667, 0.4243], ["Si", 0.5, 0.1667, 0.4243], ["Si", 0.6667, 0.5, 0.4243], ["Si", 0.8333, 0.8333, 0.4243], ["Si", 0.6667, 1.0, 0.4243], ["Si", 0.8333, 0.3333, 0.4243], ["Si", 0.0, 0.6667, 0.4243], ["Si", 0.0, 0.1667, 0.4243], ["C", 0.1667, 0.6667, 0.4123], ["C", 0.3333, 0.0, 0.4123], ["C", 0.1667, 0.1667, 0.4123], ["C", 0.3333, 0.5, 0.4123], ["C", 0.5, 0.8333, 0.4123], ["C", 0.5, 0.3333, 0.4123], ["C", 0.6667, 0.6667, 0.4123], ["C", 0.8333, 0.0, 0.4123], ["C", 0.6667, 0.1667, 0.4123], ["C", 0.8333, 0.5, 0.4123], ["C", 0.0, 0.8333, 0.4123], ["C", 0.0, 0.3333, 0.4123], ["Si", 0.1667, 0.6667, 0.3765], ["Si", 0.3333, 0.0, 0.3765], ["Si", 0.1667, 0.1667, 0.3765], ["Si", 0.3333, 0.5, 0.3765], ["Si", 0.5, 0.8333, 0.3765], ["Si", 0.5, 0.3333, 0.3765], ["Si", 0.6667, 0.6667, 0.3765], ["Si", 0.8333, 0.0, 0.3765], ["Si", 0.6667, 0.1667, 0.3765], ["Si", 0.8333, 0.5, 0.3765], ["Si", 0.0, 0.8333, 0.3765], ["Si", 0.0, 0.3333, 0.3765], ["C", 1.0, 0.5, 0.3647], ["C", 0.1667, 0.8333, 0.3647], ["C", 0.0, 0.0, 0.3647], ["C", 0.1667, 0.3333, 0.3647], ["C", 0.3333, 0.6667, 0.3647], ["C", 0.3333, 0.1667, 0.3647], ["C", 0.5, 0.5, 0.3647], ["C", 0.6667, 0.8333, 0.3647], ["C", 0.5, 1.0, 0.3647], ["C", 0.6667, 0.3333, 0.3647], ["C", 0.8333, 0.6667, 0.3647], ["C", 0.8333, 0.1667, 0.3647], ["Si", 1.0, 0.5, 0.3288], ["Si", 0.1667, 0.8333, 0.3288], ["Si", 0.0, 0.0, 0.3288], ["Si", 0.1667, 0.3333, 0.3288], ["Si", 0.3333, 0.6667, 0.3288], ["Si", 0.3333, 0.1667, 0.3288], ["Si", 0.5, 0.5, 0.3288], ["Si", 0.6667, 0.8333, 0.3288], ["Si", 0.5, 1.0, 0.3288], ["Si", 0.6667, 0.3333, 0.3288], ["Si", 0.8333, 0.6667, 0.3288], ["Si", 0.8333, 0.1667, 0.3288], ["C", 0.1667, 0.6667, 0.3168], ["C", 0.3333, 0.0, 0.3168], ["C", 0.1667, 0.1667, 0.3168], ["C", 0.3333, 0.5, 0.3168], ["C", 0.5, 0.8333, 0.3168], ["C", 0.5, 0.3333, 0.3168], ["C", 0.6667, 0.6667, 0.3168], ["C", 0.8333, 0.0, 0.3168], ["C", 0.6667, 0.1667, 0.3168], ["C", 0.8333, 0.5, 0.3168], ["C", 0.0, 0.8333, 0.3168], ["C", 0.0, 0.3333, 0.3168], ["H", 0.1667, 0.6667, 0.2965], ["H", 0.3333, 0.0, 0.2965], ["H", 0.1667, 0.1667, 0.2965], ["H", 0.3333, 0.5, 0.2965], ["H", 0.5, 0.8333, 0.2965], ["H", 0.5, 0.3333, 0.2965], ["H", 0.6667, 0.6667, 0.2965], ["H", 0.8333, 0.0, 0.2965], ["H", 0.6667, 0.1667, 0.2965], ["H", 0.8333, 0.5, 0.2965], ["H", 0.0, 0.8333, 0.2965], ["H", 0.0, 0.3333, 0.2965], ["Si", 0.9965, 0.4936, 0.0006], ["Si", 0.1633, 0.8263, 0.0002], ["Si", 0.0015, 0.9974, 0.9977], ["Si", 0.1624, 0.3314, 0.9988], ["Si", 0.3332, 0.6672, 0.9998], ["Si", 0.3334, 0.1689, 0.9973], ["Si", 0.4986, 0.503, 0.998], ["Si", 0.6682, 0.8338, 0.9999], ["Si", 0.5006, 0.9994, 0.0079], ["Si", 0.6659, 0.3347, 0.9997], ["Si", 0.8329, 0.6648, 0.9992], ["Si", 0.8325, 0.1659, 0.0011], ["C", 0.1653, 0.6625, 0.0119], ["C", 0.3321, 0.9997, 0.0109], ["C", 0.1668, 0.1651, 0.0106], ["C", 0.3324, 0.5, 0.011], ["C", 0.5007, 0.8324, 0.0126], ["C", 0.4989, 0.3349, 0.0104], ["C", 0.6657, 0.6663, 0.0112], ["C", 0.8348, 0.9994, 0.0113], ["C", 0.666, 0.1681, 0.0127], ["C", 0.832, 0.4985, 0.0121], ["C", 0.9998, 0.832, 0.0115], ["C", 0.9981, 0.3301, 0.0127], ["Si", 0.1655, 0.6647, 0.0476], ["Si", 0.3323, 0.0003, 0.0482], ["Si", 0.1667, 0.1665, 0.0467], ["Si", 0.3328, 0.4994, 0.0471], ["Si", 0.5002, 0.8322, 0.0487], ["Si", 0.4994, 0.3345, 0.0469], ["Si", 0.6666, 0.6662, 0.0472], ["Si", 0.8348, 0.9998, 0.0473], ["Si", 0.6673, 0.1679, 0.0488], ["Si", 0.8329, 0.5001, 0.0476], ["Si", 0.9994, 0.8328, 0.0472], ["Si", 0.0003, 0.3325, 0.0479], ["C", 0.1667, 0.5, 0.0596], ["C", 0.3333, 0.8333, 0.0596], ["C", 0.1667, 1.0, 0.0596], ["C", 0.3333, 0.3333, 0.0596], ["C", 0.5, 0.6667, 0.0596], ["C", 0.5, 0.1667, 0.0596], ["C", 0.6667, 0.5, 0.0596], ["C", 0.8333, 0.8333, 0.0596], ["C", 0.6667, 1.0, 0.0596], ["C", 0.8333, 0.3333, 0.0596], ["C", 0.0, 0.6667, 0.0596], ["C", 0.0, 0.1667, 0.0596], ["Si", 0.1667, 0.5, 0.0955], ["Si", 0.3333, 0.8333, 0.0955], ["Si", 0.1667, 1.0, 0.0955], ["Si", 0.3333, 0.3333, 0.0955], ["Si", 0.5, 0.6667, 0.0955], ["Si", 0.5, 0.1667, 0.0955], ["Si", 0.6667, 0.5, 0.0955], ["Si", 0.8333, 0.8333, 0.0955], ["Si", 0.6667, 1.0, 0.0955], ["Si", 0.8333, 0.3333, 0.0955], ["Si", 0.0, 0.6667, 0.0955], ["Si", 0.0, 0.1667, 0.0955], ["C", 0.1667, 0.6667, 0.1075], ["C", 0.3333, 0.0, 0.1075], ["C", 0.1667, 0.1667, 0.1075], ["C", 0.3333, 0.5, 0.1075], ["C", 0.5, 0.8333, 0.1075], ["C", 0.5, 0.3333, 0.1075], ["C", 0.6667, 0.6667, 0.1075], ["C", 0.8333, 0.0, 0.1075], ["C", 0.6667, 0.1667, 0.1075], ["C", 0.8333, 0.5, 0.1075], ["C", 0.0, 0.8333, 0.1075], ["C", 0.0, 0.3333, 0.1075], ["Si", 0.1667, 0.6667, 0.1433], ["Si", 0.3333, 0.0, 0.1433], ["Si", 0.1667, 0.1667, 0.1433], ["Si", 0.3333, 0.5, 0.1433], ["Si", 0.5, 0.8333, 0.1433], ["Si", 0.5, 0.3333, 0.1433], ["Si", 0.6667, 0.6667, 0.1433], ["Si", 0.8333, 0.0, 0.1433], ["Si", 0.6667, 0.1667, 0.1433], ["Si", 0.8333, 0.5, 0.1433], ["Si", 0.0, 0.8333, 0.1433], ["Si", 0.0, 0.3333, 0.1433], ["C", 1.0, 0.5, 0.1551], ["C", 0.1667, 0.8333, 0.1551], ["C", 0.0, 0.0, 0.1551], ["C", 0.1667, 0.3333, 0.1551], ["C", 0.3333, 0.6667, 0.1551], ["C", 0.3333, 0.1667, 0.1551], ["C", 0.5, 0.5, 0.1551], ["C", 0.6667, 0.8333, 0.1551], ["C", 0.5, 1.0, 0.1551], ["C", 0.6667, 0.3333, 0.1551], ["C", 0.8333, 0.6667, 0.1551], ["C", 0.8333, 0.1667, 0.1551], ["Si", 1.0, 0.5, 0.191], ["Si", 0.1667, 0.8333, 0.191], ["Si", 0.0, 0.0, 0.191], ["Si", 0.1667, 0.3333, 0.191], ["Si", 0.3333, 0.6667, 0.191], ["Si", 0.3333, 0.1667, 0.191], ["Si", 0.5, 0.5, 0.191], ["Si", 0.6667, 0.8333, 0.191], ["Si", 0.5, 1.0, 0.191], ["Si", 0.6667, 0.3333, 0.191], ["Si", 0.8333, 0.6667, 0.191], ["Si", 0.8333, 0.1667, 0.191], ["C", 0.1667, 0.6667, 0.203], ["C", 0.3333, 0.0, 0.203], ["C", 0.1667, 0.1667, 0.203], ["C", 0.3333, 0.5, 0.203], ["C", 0.5, 0.8333, 0.203], ["C", 0.5, 0.3333, 0.203], ["C", 0.6667, 0.6667, 0.203], ["C", 0.8333, 0.0, 0.203], ["C", 0.6667, 0.1667, 0.203], ["C", 0.8333, 0.5, 0.203], ["C", 0.0, 0.8333, 0.203], ["C", 0.0, 0.3333, 0.203], ["H", 0.1667, 0.6667, 0.2233], ["H", 0.3333, 0.0, 0.2233], ["H", 0.1667, 0.1667, 0.2233], ["H", 0.3333, 0.5, 0.2233], ["H", 0.5, 0.8333, 0.2233], ["H", 0.5, 0.3333, 0.2233], ["H", 0.6667, 0.6667, 0.2233], ["H", 0.8333, 0.0, 0.2233], ["H", 0.6667, 0.1667, 0.2233], ["H", 0.8333, 0.5, 0.2233], ["H", 0.0, 0.8333, 0.2233], ["H", 0.0, 0.3333, 0.2233], ["Ca", 0.5157, 0.7158, 0.5765], ["Ca", 0.7772, 0.2255, 0.6319], ["Ca", 0.3262, 1.0, 0.6838], ["O", 0.9823, 0.3505, 0.6034], ["Ca", 0.1448, 0.8763, 0.7514], ["O", 0.3133, 0.6484, 0.6086], ["Ca", 0.3259, 0.3041, 0.6781], ["Ca", 0.6134, 0.6214, 0.8808], ["Ca", 0.7656, 0.5617, 0.628], ["Ca", 0.7407, 0.2202, 0.8259], ["O", 0.9946, 0.9857, 0.9668], ["O", 0.5725, 0.7852, 0.6529], ["O", 0.9946, 0.9949, 0.5517], ["O", 0.9477, 0.9671, 0.6072], ["O", 0.8717, 0.2096, 0.9205], ["O", 0.0788, 0.5394, 0.8778], ["Ca", 0.1838, 0.719, 0.5771], ["O", 0.2101, 0.8407, 0.9204], ["O", 0.0238, 0.5254, 0.7156], ["O", 0.2164, 0.7764, 0.821], ["O", 0.8131, 0.1676, 0.9705], ["O", 0.6885, 0.8441, 0.5514], ["O", 0.3632, 0.1765, 0.5508], ["O", 0.836, 0.0628, 0.6537], ["Ca", 0.0756, 0.5538, 0.63], ["O", 0.4497, 0.695, 0.867], ["Ca", 0.9669, 0.9929, 0.6784], ["O", 0.9806, 0.6624, 0.6049], ["Ca", 0.4561, 0.5637, 0.6297], ["O", 0.5343, 0.4497, 0.6577], ["O", 0.914, 0.4566, 0.812], ["O", 0.5464, 0.1098, 0.6575], ["O", 0.4966, 0.5112, 0.9663], ["Ca", 0.934, 0.1368, 0.5785], ["Ca", 0.2547, 0.7222, 0.7162], ["O", 0.1731, 0.8223, 0.9697], ["Ca", 0.7329, 0.4479, 0.7911], ["O", 0.4749, 0.9584, 0.7179], ["Ca", 0.6491, 0.345, 0.6784], ["O", 0.6633, 0.6989, 0.9216], ["Hf", 0.8291, 0.327, 0.9452], ["Ca", 0.5347, 0.272, 0.8651], ["O", 0.4687, 0.014, 0.8673], ["Ca", 0.417, 0.8736, 0.6315], ["O", 0.3376, 0.6866, 0.5517], ["O", 0.6575, 0.8379, 0.9692], ["O", 0.3577, 0.0484, 0.7675], ["Ca", 0.3955, 0.0633, 0.8083], ["O", 0.7196, 0.3544, 0.7516], ["O", 0.2088, 0.0936, 0.6602], ["Ca", 0.9888, 0.6645, 0.6804], ["Ca", 0.3401, 0.8102, 0.8916], ["Ca", 0.6599, 0.0995, 0.8964], ["O", 0.8084, 0.5679, 0.8722], ["Ca", 0.6765, 0.5082, 0.9409], ["O", 0.6794, 0.3045, 0.916], ["Ca", 0.6795, 0.6842, 0.6829], ["O", 0.9885, 0.4761, 0.97], ["O", 0.0341, 0.5174, 0.551], ["O", 0.2006, 0.7721, 0.6563], ["O", 0.8604, 0.4559, 0.6536], ["O", 0.9228, 0.5304, 0.9265], ["Ca", 0.4421, 0.8427, 0.8369], ["O", 0.4352, 0.2345, 0.7019], ["Ca", 0.0092, 0.8061, 0.9425], ["Ca", 0.8477, 0.7942, 0.5755], ["O", 0.7961, 0.1594, 0.5511], ["Ca", 0.4774, 0.9167, 0.7633], ["O", 0.2618, 0.7361, 0.7573], ["Ca", 0.3063, 0.3385, 0.9431], ["O", 0.6462, 0.3092, 0.6045], ["O", 0.3138, 0.9849, 0.6058], ["O", 0.6717, 0.3283, 0.9686], ["Ca", 0.8341, 0.0175, 0.9452], ["O", 0.77, 0.5567, 0.7049], ["O", 0.8323, 0.6597, 0.9687], ["O", 0.9389, 0.6551, 0.765], ["O", 0.3274, 0.5633, 0.9224], ["O", 0.5728, 0.2857, 0.8209], ["O", 0.353, 0.6915, 0.9692], ["Ca", 0.6428, 0.9754, 0.6842], ["Hf", 0.5087, 0.7156, 0.9407], ["Ca", 0.1095, 0.6209, 0.7879], ["O", 0.3564, 0.3559, 0.6053], ["Ca", 0.1903, 0.0436, 0.5754], ["O", 0.3393, 0.165, 0.9664], ["Ca", 0.8565, 0.4497, 0.5768], ["O", 0.1741, 0.8631, 0.5504], ["O", 0.5659, 0.9995, 0.8052], ["Ca", 0.0938, 0.8878, 0.6304], ["Ca", 0.2124, 0.4351, 0.5843], ["O", 0.8221, 0.6268, 0.5508], ["O", 0.7724, 0.8917, 0.7016], ["Hf", 0.8685, 0.5288, 0.7339], ["O", 0.1335, 0.8433, 0.7105], ["Ca", 0.2768, 0.4848, 0.8815], ["Ca", 0.5041, 0.1766, 0.7359], ["Hf", 0.8714, 0.4488, 0.8901], ["Ca", 0.5958, 0.117, 0.5755], ["O", 0.4909, 0.5263, 0.5514], ["Ca", 0.426, 0.2046, 0.6277], ["O", 0.4328, 0.3961, 0.883], ["Hf", 0.7589, 0.8986, 0.6283], ["O", 0.1541, 0.3314, 0.9685], ["O", 0.5241, 0.8961, 0.9252], ["O", 0.8712, 0.7828, 0.6548], ["O", 0.7689, 0.2746, 0.8672], ["O", 0.6614, 0.3183, 0.5506], ["Ca", 0.0173, 0.6238, 0.8431], ["O", 0.6651, 0.6941, 0.6077], ["Ca", 0.5142, 0.3738, 0.5743], ["Ca", 0.1605, 0.6198, 0.9421], ["Ca", 0.3717, 0.9828, 0.9476], ["O", 0.1401, 0.2973, 0.5519], ["O", 0.6674, 0.99, 0.6063]]}, "definitions": "The barrier for holes is the channel's valence edge less the insulator's, and that for electrons is the insulator's conduction edge less the channel's. By our own rule, the glass's valence edge passes over one filled level for every 20 anions, which in oxides usually puts it 0.2 to 0.7 eV under the highest, and with nitrogen can put it further. Its conduction edge passes over up to as many empty levels that are spread over fewer than ten atoms.", "run_times": ["r²SCAN and HSE06 on the channel's crystal (8 atoms): 8 s on 16 vCPUs (Intel Xeon).", "melt, quench and vibrations of the glass with PET-MAD, 6 runs (109 atoms): 2,020 to 2,781 s each on 4 vCPUs (AMD EPYC).", "r²SCAN relaxation of the glass in the DFT code, 6 runs (109 atoms): 121 to 894 s each on 16 vCPUs (AMD EPYC).", "levels of the glass in the DFT code, once with HSE06 and twice with dielectric-dependent PBE0, 6 runs (109 atoms): 330 to 530 s each on 16 vCPUs (AMD EPYC).", "melt and quench of the insulator on the channel with PET-MAD, 10 runs (283 atoms): 723 to 1,580 s each on 16 vCPUs (AMD EPYC, Intel Xeon).", "r²SCAN relaxation of the stack in the DFT code, 10 runs (379 atoms): 249 to 815 s each on 16 vCPUs (AMD EPYC, Intel Xeon)."]}